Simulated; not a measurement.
{"formula": "MnP2S6", "space_group": "R3", "property": "effective masses", "method": {"name": "r²SCAN+rVV10 without spin–orbit coupling or phonons, as the bare bands' conductivity masses, averaged over each edge's carriers at 300 K", "program": "The DFT code and BoltzTraP2 26.3.1", "known_error": "We have no test on magnets, whose masses depend strongly on the functional."}, "notes": ["A carrier's mass is the harmonic mean over directions.", "The distance to the next band is the least at one k-point, among the states within 0.1 eV of the edge.", "A density-of-states mass is that of one band with both spins which would hold as many carriers.", "The moments are held in their order, which a real crystal may have lost at 300 K. Another order, even of nearly the same energy, can halve or double a heavy mass.", "Coordinates of k are in the reciprocal axes of the conventional cell.", "The remaining notes are on the crystal's structure and ground state.", "Without a U, the gap in r²SCAN+rVV10 of a compound with moments on an open d shell can be several times too narrow.", "r²SCAN+rVV10 can choose the wrong magnetic order, or give one to a crystal that really has none."], "structure": {"cell": {"a": 5.838, "c": 19.086}, "sites": [["Mn", "3a", 0, 0, 0], ["P", "3a", 0, 0, 0.2766], ["P", "3a", 0, 0, 0.3893], ["S", "9b", 0.0111, 0.3157, 0.0817], ["S", "9b", 0.0101, 0.6953, 0.9182]], "relaxed_in": "r²SCAN+rVV10", "starting_structure": "a calculated one from the Alexandria database"}, "values": {"electron_mass_mₑ": 2.1, "electron_masses_by_direction_mₑ": {"in the ab plane": 1.6, "along c": 7.5}, "electron_density_of_states_mass_mₑ": 4.8, "effective_density_of_conduction_states_at_300_K_per_cm3": 2.6e+20, "conduction_bottom_at": "near k = (0.36, −0.22, 0.59)", "distance_to_the_next_conduction_band_of_its_spin_eV": 0.18, "distance_to_the_conduction_bottom_of_the_other_spin_eV": 0.7, "hole_mass_mₑ": 1.7, "hole_masses_by_direction_mₑ": {"in the ab plane": 1.2, "along c": 8.5}, "hole_density_of_states_mass_mₑ": 4.7, "effective_density_of_valence_states_at_300_K_per_cm3": 2.5e+20, "valence_top_at": "near k = (0.64, −0.34, 0.83)", "distance_to_the_next_valence_band_of_its_spin_eV": 0.16, "distance_to_the_valence_top_of_the_other_spin_eV": 0.02}, "ground_state": {"method": "r²SCAN+rVV10", "program": "dft", "energy_above_hull_meV_per_atom": 41, "magnetic_order": "ferromagnetic"}, "run_times": {"this_property": ["r²SCAN+rVV10 single point with band energies, 6 runs (9 atoms, 200 k-points, spin-polarised): from 11 s (bands at 2 k-points) to 28 s (bands at 320 k-points) on 16 vCPUs (AMD EPYC), summing to 1.9 min.", "BoltzTraP2, band interpolation and Boltzmann transport (9 atoms, 6 bands, 555 irreducible k-points): 11 s on 4 vCPUs (AMD EPYC).", "Together these used 31 vCPU-minutes."]}}